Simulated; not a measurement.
{"formula": "HfPd5Ge", "space_group": "P4/mmm", "property": "electric field gradients and quadrupole couplings", "method": {"name": "r²SCAN", "program": "our DFT code", "known_error": "In our tests on 74 crystals, 83 quadrupole couplings of various elements lay typically 10% from the measured ones, and within 25% four times in five, though small ones can be far off."}, "notes": ["The gradients are for atoms at rest. Vzz is the tensor's principal value of largest size. A coupling is the size of eQVzz/h, for the isotope's tabulated quadrupole moment Q (Stone, IAEA, INDC(NDS)-0833, 2021). A site's number counts its element's sites in the structure's order.", "Spin–orbit coupling is left out, which can move the gradients at and beside Hf. In our tests it moved some heavy elements' by next to nothing, and Bi's in Bi₂Se₃ by over half."], "caution": "Some of these results are doubtful; see the notes after them.", "values": {"sites": {"Hf": {"Vzz_1e21_V_per_m2": -0.98, "asymmetry": 0.0, "isotope": "177Hf", "quadrupole_coupling_size_MHz": 79.6, "highest_NQR_line_MHz": 17.1}, "Pd1": {"Vzz_1e21_V_per_m2": -7.86, "asymmetry": 0.0, "isotope": "105Pd", "quadrupole_coupling_size_MHz": 125, "highest_NQR_line_MHz": 37.6}, "Pd2": {"Vzz_1e21_V_per_m2": -4.36, "asymmetry": 0.07, "isotope": "105Pd", "quadrupole_coupling_size_MHz": 69.7, "highest_NQR_line_MHz": 20.9}, "Ge": {"Vzz_1e21_V_per_m2": 1.29, "asymmetry": 0.0, "Vzz_axis": "along c", "isotope": "73Ge", "quadrupole_coupling_size_MHz": 6.11, "highest_NQR_line_MHz": 1.02}}}, "structure": {"cell": {"a": 4.011, "c": 6.963}, "sites": [["Hf", "1a", 0, 0, 0], ["Pd", "1c", 0.5, 0.5, 0], ["Pd", "4i", 0, 0.5, 0.282], ["Ge", "1d", 0.5, 0.5, 0.5]], "relaxed_in": "r²SCAN", "starting_structure": "a calculated one from the Alexandria database"}, "ground_state": {"method": "r²SCAN", "program": "our DFT code", "energy_above_hull_meV_per_atom": 0, "magnetic_order": "none"}, "notes_on_the_results": {"notes": ["By Löwdin's projections, Ge's p orbital along the axis of Vzz holds 0.97 electrons, and the two across it 1.00 each on average. These counts move charge from anions to cations, so they compare only between sites with like neighbours, and to about 0.03 electron. In our tests an imbalance of under 0.2 electron followed the gradient poorly.", "The gradient at Pd1 and Pd2 is what is left of large parts that cancel. In our repeats of gradients over 0.3 × 10²¹ V/m² that passed our other checks, our DFT code's and VASP's sizes differed by over a quarter at 3 of 36 sites of Pd and 12 of 55 of Pt.", "At Hf, Pd1 and Pd2, a coarser mesh of k-points may change the gradient by up to a quarter, or by 0.04 × 10²¹ V/m² where it is small."]}, "run_times": {"this_property": ["Our DFT code, r²SCAN single point with electric field gradients (7 atoms, 3,584 k-points): 14 s on 16 vCPUs (AMD EPYC).", "Our DFT code, r²SCAN single point with electric field gradients (7 atoms, 1,690 k-points): 30 s on 4 vCPUs (AMD EPYC).", "Our DFT code, r²SCAN single point (7 atoms, 720 k-points): 22 s on 4 vCPUs (AMD EPYC).", "Together these used 7.2 vCPU-minutes."]}}